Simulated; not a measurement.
{"formula": "PtGa2", "space_group": "Fm-3m", "property": "orbital make-up of the electronic states", "method": {"name": "r²SCAN, with Löwdin's projections of the states", "program": "our DFT code", "known_error": "In our tests on 61 crystals, our DFT code and VASP agreed within 0.05 eV on a centre and 1 point on a share nine times in ten, but another choice of orbitals often changes a share by 10 to 60% of itself, and typically moves a centre by 0.1 eV, or by 0.3 for an early metal's d and 0.7 for a metal's p."}, "notes": ["Our DFT code projects the states on free atoms' orbitals, made orthogonal by Löwdin's method, and our own script averages over energy, so counts and shares are approximate.", "A shell's centre is the mean energy of the middle 80% of its filled states, over all its element's atoms, and its marks are the means around their 10% and 90% points. Its count includes its share of the bonds, so a formally empty shell has one too.", "Energies are from the Fermi level, and states are counted down to −12 eV, or −17 for Ga 4s and Ga 4p. A shell may have gaps between its marks, so its centre is a mean and needn't be a level. Weight in a distant band can pull a mark far out, and the centre too.", "Densities of states are of both spins, and are converged to about 5%, except beside narrow peaks and in dips. Those at the Fermi level are averaged over about 0.1 eV, so beside a steep edge they take in its tail.", "The rest of the states lies in shells that aren't named, such as most elements' outer s, or in no orbital, as between the atoms. Most metals' empty p shells aren't projected on, so their neighbours' counts and shares take in part of that weight.", "These states are calculated without spin–orbit coupling, which would split Pt 5d."], "structure": {"cell": {"a": 5.935}, "sites": [["Pt", "4a", 0, 0, 0], ["Ga", "8c", 0.25, 0.25, 0.25]], "relaxed_in": "r²SCAN", "starting_structure": "a measured one from the Crystallography Open Database"}, "values": {"filled_shells": {"Pt 5d": {"electrons_per_atom": 8.9, "centre_eV": -4.04, "lower_mark_eV": -6.0, "upper_mark_eV": -2.4}, "Ga 4s": {"electrons_per_atom": 1.1, "centre_eV": -6.86, "lower_mark_eV": -9.9, "upper_mark_eV": -1.8}, "Ga 4p": {"electrons_per_atom": 2.0, "centre_eV": -4.05, "lower_mark_eV": -8.5, "upper_mark_eV": -0.6}}, "states_at_the_fermi_level_per_eV_per_atom": 0.36, "mean_states_per_eV_per_atom_in_ranges_from_the_fermi_level": {"−1.5 to 0 eV": 0.37, "−0.3 to 0 eV": 0.37, "0 to 0.3 eV": 0.35, "0 to 1.5 eV": 0.31}, "shares_at_the_fermi_level_percent": {"Ga 4p": 61, "Pt 5d": 21, "Ga 4s": 12, "the rest": 6}, "states_at_the_fermi_level_per_eV_per_atom_of_its_element": {"Pt 5d": 0.22, "Ga 4s": 0.065, "Ga 4p": 0.32}}, "ground_state": {"method": "r²SCAN", "program": "our DFT code", "energy_above_hull_meV_per_atom": 0, "magnetic_order": "none"}, "notes_on_the_results": {"notes": ["Within 1.5 eV of the Fermi level the density of states, per eV and atom and averaged over about 0.1 eV, is highest (0.41) at −0.85 eV. Within 1.5 eV of the Fermi level it is lowest (0.19) at the upper end of that range."]}, "run_times": {"this_property": ["Our DFT code, r²SCAN single point with density of states (3 atoms, 10×10×10 k-mesh, 19×19×19 k-mesh for the density of states): 9 s on 4 vCPUs (Intel Xeon)."]}}